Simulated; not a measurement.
{"title": "On ZnF₂(110), NbCl₅ hands one Cl to one Zn atom, and leaves with one of the surface's halogen atoms", "sort": "barrier of a ligand exchange", "process": "A model of a step in thermal atomic layer etching. Materials and reagents are varied systematically, so this pair needn't be a known or workable etch.", "equation": "F* + NbCl₅ → Cl* + NbFCl₄", "notation": "A star marks what is bound to the surface. Each gas is the one written molecule, though some would condense or form dimers, as those of Al and Ga do strongly.", "surface": "ZnF₂(110). The reacting atom is one of the top Zn atoms, chosen for its low coordination. It starts with 5 F as neighbours, of which no F is terminal. Only paths that hand the ligand to that atom were searched.", "series": [{"series": "On fluorides and fluorinated surfaces, NbCl₅ hands one Cl to a metal atom, and leaves with one of the surface's halogen atoms", "what_changes": "the surface", "here": "ZnF₂(110)"}, {"series": "On the (110) face of a rutile difluoride, NbCl₅ hands one Cl to a metal atom, and leaves with one of the surface's halogen atoms", "what_changes": "the compound", "here": "ZnF₂"}, {"series": "On ZnF₂(110), a reagent hands one Cl to one Zn atom, and leaves with one of the surface's halogen atoms", "what_changes": "the reagent", "here": "NbCl₅"}], "method": {"slab": "The slab was cut from the crystal, at r²SCAN+rVV10's lattice, as a stoichiometric and nonpolar one whose ending the learned potential PET-MAD chose. Both its sides were relaxed in r²SCAN+rVV10 before its lowest atoms were held. For this record DFT relaxed all but the 40 held atoms of the slab's 144 (Zn₄₈F₉₆), in a periodic cell of 13.24 by 14.13 Å at 62° (1.65 nm²) that is 27.5 Å high.", "dft": "Plane-wave PAW DFT, with a cutoff of 570 eV (around which the plane waves fade out), the Γ point alone, Gaussian smearing of 0.02 eV and a dipole correction. Each gas is one molecule in a box, at the same cutoff. Structures were converged on r²SCAN+rVV10's own forces, to 0.03 eV/Å unless a doubt says otherwise, by our optimiser, in which a learned potential only chooses the next point. Each energy is then a single point with a search for lower electronic states, magnetic ones included. The values in HSE06-D3(BJ), rev-vdW-DF2, RPBE and ωB97M-V are such single points on r²SCAN+rVV10's structures, and not those methods' own minima or saddles. RPBE has no dispersion term, so can put a state that dispersion binds, as it does a large adsorbed molecule, far too high.", "search": "Paths were searched with the potential PET-MAD (PET-MAD-S 1.6, learned from r²SCAN without spin), with D3(BJ) added. From 80 choices of reacting atoms it relaxed 200 poses with the bonds half made, tried to climb from 40 of them to saddles, and drove the bonds from 20 other starts, and found 12 paths, repeats included. The choices were of these sorts: Nb goes to a bridging F that isn't bonded to that Zn atom; Nb goes to a bridging F of the same Zn atom. 6 of the lowest paths were then tried in the DFT run that was kept. The record gives one that runs downhill from the gas if there is one, and otherwise the lowest, preferring those without side reactions. Each saddle has a negative curvature in DFT, and was followed down on both sides. A lower path, or another reaction altogether, may exist. Any barrier between the gas and the path's start wasn't searched for in DFT. Where a path's products lie above its saddle, it was ranked mostly by their energy in the potential. The potential also searched for deeper bound states, from about 30 starts in which the ligand had already passed.", "zero_point_terms": "They are harmonic, from the vibrations of 15 atoms at and around the reacting bonds, with all the others held.", "warnings": "The optimiser's points go through the program's interface for dynamics, which can warn of a trajectory's energy whenever the search jumps to an unrelated structure. A real change of electronic state at a given structure shows against its single point, and is then listed as a doubt."}, "known_errors": ["This sort missed our check against the temperatures at which chlorosilanes begin to exchange Cl for F on fluoride powders, which tests only an order. Over 14 cases, the path's highest point over the free reagent in r²SCAN+rVV10 put 16 of 22 like pairs (73%) in the measured order, where the mark was 75% and chance gives 50%. No other reagent or sort of surface was tested. Si(CH₃)₄, which doesn't react, lay above SiCl₄ on 5 of the 5 fluorides that have both values, where the mark was 5 of 6. No single step's measured barrier was found.", "A search with twice the effort and another seed led DFT to a highest saddle or a product over 0.1 eV lower in 8 of 28 repeated cases (by up to 1.19 eV), and to another sort of outcome in 3. On bare oxides alone, it found a lower one in 4 of 7. A finer k-mesh changed 14 cases' energies by 0.003 eV on average (0.4% of their mean size), and by at most 0.01.", "Molecules and crystals passed our check of the changes between like cases, against measured or tabulated enthalpies, which include the vibrations that these energies lack. r²SCAN+rVV10's mean errors, with their shares of the enthalpies' mean size, were 0.17 eV (5%) for 19 sublimations of halides, 0.10 eV (9%) for 13 gaseous dimers and adducts, 0.31 eV (33%) for 9 gas reactions that each exchange two to four F for Cl (half of it from InF₃ alone) and 0.33 eV (35%) for 4 reactions that form gaseous acetylacetonates. In the first two groups its values mostly lie above the enthalpies. On r²SCAN+rVV10's structures the four shares were 4, 8, 50 and 52% in HSE06-D3(BJ); 11, 10, 39 and 46% in rev-vdW-DF2; 43, 42, 41 and 53% in RPBE; 4, 5, 35 and 24% in ωB97M-V.", "Energies are electronic ones, extrapolated to no smearing, with no zero-point, thermal or entropy terms and no spin–orbit coupling. They hold for this slab and coverage, and the slab's size wasn't varied for this case."], "doubts": ["Some of these results are doubtful; see the notes after them."], "reacting_bonds": {"site_and_mechanism": "Nb goes to a bridging F that isn't bonded to that Zn atom", "bonds_to_form": ["Cl149–Zn43", "Nb145–F130"], "bonds_to_break": ["Nb145–Cl149"]}, "outcome": "One saddle was found on the path. This path's largest rise is from the path's end to the products apart. Off this path, a larger rise is the leaving molecule's desorption (with any later settling of the surface), after the exchange, from the most strongly bound state that a separate search found.", "values": [{"quantity": "barrier", "definition": "The energy of the saddle less that of the path's start.", "eV": {"r²SCAN+rVV10": 0.68, "HSE06-D3(BJ)": 0.65, "rev-vdW-DF2": 0.57, "RPBE": 0.43, "ωB97M-V": 0.6}, "agreement": "The slab's 4 methods with dispersion span 0.11 eV, or 16% of r²SCAN+rVV10's value.", "zero_point_term_to_add_eV": {"r²SCAN+rVV10": -0.01}}, {"quantity": "saddle's energy from the gas", "definition": "The energy of the saddle less that of the reactants apart. It's negative where the saddle lies below the gas's level.", "eV": {"r²SCAN+rVV10": -1.06, "HSE06-D3(BJ)": -0.96, "rev-vdW-DF2": -0.78, "RPBE": 0.46, "ωB97M-V": -1.09}, "agreement": "The slab's 4 methods with dispersion agree on the sign, and span 0.31 eV, or 29% of r²SCAN+rVV10's value. RPBE, without dispersion, has the opposite sign to r²SCAN+rVV10.", "zero_point_term_to_add_eV": {"r²SCAN+rVV10": 0.02}}, {"quantity": "reverse barrier", "definition": "The energy of the saddle less that of the path's end.", "eV": {"r²SCAN+rVV10": 0.76, "HSE06-D3(BJ)": 0.68, "rev-vdW-DF2": 0.63, "RPBE": 0.33, "ωB97M-V": 0.77}, "agreement": "The slab's 4 methods with dispersion span 0.14 eV, or 18% of r²SCAN+rVV10's value.", "zero_point_term_to_add_eV": {"r²SCAN+rVV10": 0.0}}, {"quantity": "largest rise", "definition": "Each method's own largest rise from one state to a later one, between the reactants and the products, among the path's states that it calculated. In r²SCAN+rVV10 it's from the path's end to the products apart.", "eV": {"r²SCAN+rVV10": 1.85, "HSE06-D3(BJ)": 1.7, "rev-vdW-DF2": 1.41, "RPBE": 0.46, "ωB97M-V": 1.82}, "agreement": "The slab's 4 methods with dispersion span 0.44 eV, or 24% of r²SCAN+rVV10's value.", "zero_point_term_to_add_eV": {"r²SCAN+rVV10": -0.02}}, {"quantity": "adsorption energy", "definition": "The energy of the path's start less that of the reactants apart. It's negative where the gas binds. That state is a chemically bound adduct, with Nb145–F130 formed. Only places near the reacting sites were searched.", "eV": {"r²SCAN+rVV10": -1.73, "HSE06-D3(BJ)": -1.61, "rev-vdW-DF2": -1.35, "RPBE": 0.03, "ωB97M-V": -1.69}, "agreement": "The slab's 4 methods with dispersion agree on the sign, and span 0.38 eV, or 22% of r²SCAN+rVV10's value.", "zero_point_term_to_add_eV": {"r²SCAN+rVV10": 0.03}}, {"quantity": "reaction energy", "definition": "The energy of the products apart less that of the reactants apart. It's negative where the step releases energy. The surface after was relaxed from this path's end, and may not be in its lowest form.", "eV": {"r²SCAN+rVV10": 0.03, "HSE06-D3(BJ)": 0.06, "rev-vdW-DF2": 0.0, "RPBE": 0.12, "ωB97M-V": -0.04}, "agreement": "The slab's 4 methods with dispersion disagree on the sign, and span 0.10 eV.", "zero_point_term_to_add_eV": {"r²SCAN+rVV10": 0.0}}, {"quantity": "reaction energy before anything leaves", "definition": "The energy of the path's end less that of the reactants apart.", "eV": {"r²SCAN+rVV10": -1.82, "HSE06-D3(BJ)": -1.64, "rev-vdW-DF2": -1.41, "RPBE": 0.12, "ωB97M-V": -1.87}, "agreement": "The slab's 4 methods with dispersion agree on the sign, and span 0.46 eV, or 25% of r²SCAN+rVV10's value. RPBE, without dispersion, has the opposite sign to r²SCAN+rVV10.", "zero_point_term_to_add_eV": {"r²SCAN+rVV10": 0.02}}, {"quantity": "desorption energy of what leaves", "definition": "The energy of the products apart less that of the path's end. It includes the surface's relaxation afterwards, and no barrier to it was searched for.", "eV": {"r²SCAN+rVV10": 1.85, "HSE06-D3(BJ)": 1.7, "rev-vdW-DF2": 1.41, "RPBE": -0.01, "ωB97M-V": 1.82}, "agreement": "The slab's 4 methods with dispersion agree on the sign, and span 0.44 eV, or 24% of r²SCAN+rVV10's value.", "zero_point_term_to_add_eV": {"r²SCAN+rVV10": -0.02}}, {"quantity": "reaction energy once the surface has settled", "definition": "The same equation's energy, with the surface after in the lowest form that a separate search found for the ligand on that atom. It was relaxed by DFT, at a cutoff of 570 eV throughout, and no path to it was calculated. This record's doubts don't cover that form.", "eV": {"r²SCAN+rVV10": -0.5, "rev-vdW-DF2": -0.51, "RPBE": -0.35, "HSE06-D3(BJ)": -0.44, "ωB97M-V": -0.57}, "agreement": "The slab's 4 methods with dispersion agree on the sign, and span 0.13 eV, or 26% of r²SCAN+rVV10's value. RPBE, without dispersion, has the same sign as r²SCAN+rVV10."}, {"quantity": "energy of the deepest bound state that a separate search found", "definition": "From the reactants apart. The potential proposed it, and DFT relaxed it. The way into it wasn't calculated. In it the exchange is done, and the molecule that is to leave is still adsorbed. It has the bonds Zn22–Cl147 2.41, Zn42–Cl148 2.53, Zn43–Cl149 2.35, Zn44–Cl149 2.35, F129–Nb145 2.02, F130–Nb145 1.85, Nb145–Cl146 2.25, Nb145–Cl147 2.56, Nb145–Cl148 2.42 and Nb145–Cl150 2.26 Å.", "eV": {"r²SCAN+rVV10": -2.0, "HSE06-D3(BJ)": -1.85, "rev-vdW-DF2": -1.6, "RPBE": -0.11, "ωB97M-V": -2.06}, "agreement": "The slab's 4 methods with dispersion agree on the sign, and span 0.46 eV, or 23% of r²SCAN+rVV10's value. RPBE, without dispersion, has the same sign as r²SCAN+rVV10."}, {"quantity": "rise from that state", "definition": "The energy of the leaving gas and the surface after the step, less that state's. It is the leaving molecule's desorption (with any later settling of the surface), after the exchange, from the most strongly bound state that a separate search found. It matters only if the molecule reaches that state. The other values count from the path's own states.", "eV": {"r²SCAN+rVV10": 2.04, "HSE06-D3(BJ)": 1.91, "rev-vdW-DF2": 1.61, "RPBE": 0.23, "ωB97M-V": 2.01}, "agreement": "The slab's 4 methods with dispersion span 0.43 eV, or 21% of r²SCAN+rVV10's value."}], "rate_constants": {"about": "log₁₀ of rates in s⁻¹ over one saddle at one site, by harmonic transition-state theory. Each takes its method's energies, and r²SCAN+rVV10's quantum vibrations of the atoms that the zero-point terms cover, with those under 50 cm⁻¹ raised to that. The spread is that of the methods with dispersion. It isn't the whole error, since tunnelling, other paths, anharmonic motion and the other atoms' entropy are left out. None is given where a barrier is too low for the theory, or from a molecule that the method binds by under 3kT. They haven't been checked against measurements, and aren't rates of growth or etching.", "tables": [{"of": "From the path's start over the saddle. The molecule can desorb instead, so this doesn't rank gases by how readily they react. The products lie above this saddle, so the whole step can be far slower.", "rates": [{"celsius": 150, "log10_per_second": {"r²SCAN+rVV10": 4.7, "HSE06-D3(BJ)": 5.0, "rev-vdW-DF2": 6.0, "RPBE": null, "ωB97M-V": 5.6}, "spread_in_decades": 1.3}, {"celsius": 250, "log10_per_second": {"r²SCAN+rVV10": 6.2, "HSE06-D3(BJ)": 6.5, "rev-vdW-DF2": 7.3, "RPBE": null, "ωB97M-V": 7.0}, "spread_in_decades": 1.1}, {"celsius": 350, "log10_per_second": {"r²SCAN+rVV10": 7.3, "HSE06-D3(BJ)": 7.5, "rev-vdW-DF2": 8.1, "RPBE": null, "ωB97M-V": 7.9}, "spread_in_decades": 0.8}]}, {"of": "Backwards from the path's end over the saddle. The molecule can desorb instead, so this doesn't rank gases by how readily they react.", "rates": [{"celsius": 150, "log10_per_second": {"r²SCAN+rVV10": 3.6, "HSE06-D3(BJ)": 4.6, "rev-vdW-DF2": 5.2, "RPBE": null, "ωB97M-V": 3.4}, "spread_in_decades": 1.8}, {"celsius": 250, "log10_per_second": {"r²SCAN+rVV10": 5.3, "HSE06-D3(BJ)": 6.1, "rev-vdW-DF2": 6.6, "RPBE": null, "ωB97M-V": 5.2}, "spread_in_decades": 1.4}, {"celsius": 350, "log10_per_second": {"r²SCAN+rVV10": 6.5, "HSE06-D3(BJ)": 7.2, "rev-vdW-DF2": 7.6, "RPBE": null, "ωB97M-V": 6.4}, "spread_in_decades": 1.2}]}]}, "notes": ["The potential also found a route to the products apart with no saddle, whose top it puts at -0.4 eV, so the gas may be able to leave without crossing this one.", "The bond Nb145–F130 is already made at the path's start, so the reagent is chemically bound there, and any barrier to that bond's forming is unknown.", "The first search's path had its top at -1.06 eV from the reactants apart in r²SCAN+rVV10, and a saddle at which none of the step's bonds was clearly changing. So the search was repeated from another seed. That gave a path whose saddles and end reach -1.06 eV, and whose reaction energy is +0.04 eV. It may have had no saddle, or a higher start. It was less sound or not clearly better, so this record gives the first. The first's reaction energy is +0.04 eV."], "states": {"about": "All of these are r²SCAN+rVV10's, unless a key names another method. An atom's number is its place in the cell, and a bonded neighbour is any atom within about 1.3 times the sum of the covalent radii, which at a saddle can be a mere contact. Energies count from the surface before the step, with any arriving gas far away. An imaginary wavenumber is from DFT's curvature along a direction that the optimiser's model gave, so its size is a lower limit. A slab's gap and edges are those of the whole thin slab at its k-points, surface states and underside included, so they aren't the material's own. Where a molecule has no bound empty level, its LUMO is a state of its box. The dipole is the whole cell's, and is positive where its positive end is on top.", "in_order": [{"state": "the surface before the step", "is": "a minimum", "bonded_neighbours_Å": {"Zn43": "F87 1.96, F100 2.00, F97 2.00, F120 2.00, F123 2.00", "F130": "Zn24 1.93, Zn22 1.93"}, "bader_charges_e": {"Zn43": 1.52, "F130": -0.75}, "gap_eV": {"r²SCAN+rVV10": 3.8, "HSE06-D3(BJ)": 5.56}, "band_edges_from_the_vacuum_eV": {"r²SCAN+rVV10": {"highest_filled": -8.33, "lowest_empty": -4.53}, "HSE06-D3(BJ)": {"highest_filled": -9.63, "lowest_empty": -4.06}}, "dipole_e_Å": -0.01}, {"state": "the arriving gas", "is": "a molecule of NbCl₅", "lengths_Å": {"Nb145–Cl149": 2.27}, "bonded_neighbours_Å": {"Nb145": "Cl149 2.27, Cl148 2.27, Cl150 2.27, Cl147 2.32, Cl146 2.32", "Cl149": "Nb145 2.27"}, "bader_charges_e": {"Nb145": 2.41, "Cl149": -0.47}, "homo_lumo_gap_eV": {"r²SCAN+rVV10": 3.18, "HSE06-D3(BJ)": 4.05}}, {"state": "the path's start", "is": "a minimum", "energy_eV": -1.73, "lengths_Å": {"Cl149–Zn43": 2.36, "Nb145–F130": 2.02, "Nb145–Cl149": 2.48}, "bonded_neighbours_Å": {"Zn43": "F120 2.00, F87 2.02, F97 2.05, F123 2.05, F100 2.09, Cl149 2.36", "F130": "Nb145 2.02, Zn22 2.13", "Nb145": "F130 2.02, Cl150 2.27, Cl148 2.27, Cl147 2.28, Cl149 2.48, Cl146 2.50", "Cl149": "Zn43 2.36, Nb145 2.48"}, "bader_charges_e": {"Zn43": 1.48, "F130": -0.74, "Nb145": 2.55, "Cl149": -0.57, "sum over the atoms from the gas": 0.08}, "gap_eV": {"r²SCAN+rVV10": 2.85, "HSE06-D3(BJ)": 3.78}, "dipole_e_Å": 0.17, "other_bonds_since_the_reactants": "Zn42–Cl146 formed, and Zn24–F130 parted"}, {"state": "the saddle", "is": "a saddle", "energy_eV": -1.06, "lengths_Å": {"Cl149–Zn43": 2.4, "Nb145–F130": 1.96, "Nb145–Cl149": 3.6}, "angles_deg": {"Nb145–Cl149–Zn43": 92, "Cl149–Nb145–F130": 65}, "imaginary_wavenumber_per_cm": 30, "bonded_neighbours_Å": {"Zn43": "F120 2.03, F123 2.04, F87 2.08, F100 2.09, F97 2.11, Cl149 2.40", "F130": "Nb145 1.96, Zn22 2.23", "Nb145": "F130 1.96, Cl150 2.24, Cl148 2.24, Cl146 2.31, Cl147 2.32", "Cl149": "Zn44 2.40, Zn43 2.40"}, "bader_charges_e": {"Zn43": 1.46, "F130": -0.71, "Nb145": 2.52, "Cl149": -0.61}, "gap_eV": {"r²SCAN+rVV10": 2.31, "HSE06-D3(BJ)": 3.33}, "dipole_e_Å": 0.57, "other_bonds_since_the_reactants": "Zn44–Cl149 formed, and Zn24–F130 parted"}, {"state": "the path's end", "is": "a minimum", "energy_eV": -1.82, "lengths_Å": {"Cl149–Zn43": 2.35, "Nb145–F130": 2.03, "Nb145–Cl149": 4.57}, "bonded_neighbours_Å": {"Zn43": "F120 2.02, F123 2.06, F87 2.09, F100 2.09, F97 2.17, Cl149 2.35", "F130": "Nb145 2.03, Zn22 2.13", "Nb145": "F130 2.03, F129 2.06, Cl148 2.25, Cl150 2.26, Cl146 2.35, Cl147 2.38", "Cl149": "Zn43 2.35, Zn44 2.36"}, "bader_charges_e": {"Zn43": 1.45, "F130": -0.73, "Nb145": 2.63, "Cl149": -0.59}, "gap_eV": {"r²SCAN+rVV10": 2.42, "HSE06-D3(BJ)": 3.34}, "dipole_e_Å": 0.26, "other_bonds_since_the_reactants": "Zn44–Cl149 and F129–Nb145 formed, and Zn24–F130 parted"}, {"state": "the surface after the step", "is": "a minimum", "lengths_Å": {"Cl149–Zn43": 2.33}, "bonded_neighbours_Å": {"Zn43": "F120 2.04, F123 2.05, F87 2.08, F100 2.11, F97 2.12, Cl149 2.33", "Cl149": "Zn43 2.33, Zn44 2.35"}, "bader_charges_e": {"Zn43": 1.45, "Cl149": -0.58}, "gap_eV": {"r²SCAN+rVV10": 3.58, "HSE06-D3(BJ)": 4.73}, "band_edges_from_the_vacuum_eV": {"r²SCAN+rVV10": {"highest_filled": -8.16, "lowest_empty": -4.58}, "HSE06-D3(BJ)": {"highest_filled": -8.83, "lowest_empty": -4.1}}, "dipole_e_Å": -0.01, "other_bonds_since_the_reactants": "Zn44–Cl149 formed"}, {"state": "the leaving gas", "is": "a molecule of NbCl₄F", "lengths_Å": {"Nb145–F130": 1.87}, "bonded_neighbours_Å": {"F130": "Nb145 1.87", "Nb145": "F130 1.87, Cl146 2.27, Cl147 2.27, Cl150 2.27, Cl148 2.32"}, "bader_charges_e": {"F130": -0.61, "Nb145": 2.54}, "homo_lumo_gap_eV": {"r²SCAN+rVV10": 3.64, "HSE06-D3(BJ)": 4.54}}]}, "structures": {"about": "Positions in Å of the reacting groups and the atoms that hold them, with the vacuum along +z. The minima and saddles are r²SCAN+rVV10's. The slab is periodic in its plane, so two bonded atoms may be printed a cell apart.", "the path's start": "Zn22 13.27 4.56 13.81; Zn42 10.05 3.13 13.99; Zn43 9.96 6.25 13.91; Zn44 9.98 9.37 13.76; F87 9.83 6.27 11.89; F97 11.28 4.71 13.57; F100 11.28 7.85 13.74; F120 8.74 4.66 13.93; F123 8.72 7.88 13.85; F129 13.34 3.08 15.02; F130 12.74 5.81 15.45; Nb145 11.88 5.45 17.24; Cl146 10.66 3.47 16.31; Cl147 12.78 7.45 17.88; Cl148 10.68 5.19 19.16; Cl149 9.96 6.66 16.24; Cl150 13.63 4.13 17.83", "the saddle": "Zn22 13.26 4.56 13.72; Zn42 9.96 3.17 13.80; Zn43 9.96 6.35 13.96; Zn44 9.99 9.26 13.98; F87 9.84 6.16 11.89; F97 11.25 4.71 13.76; F100 11.36 7.77 13.32; F120 8.78 4.71 14.13; F123 8.61 7.82 13.49; F129 13.24 3.19 15.08; F130 12.94 6.10 15.30; Nb145 12.86 5.83 17.24; Cl146 10.96 4.57 16.83; Cl147 14.74 7.17 17.15; Cl148 11.94 7.00 18.91; Cl149 10.17 7.79 15.87; Cl150 13.95 4.12 18.19", "the path's end": "Zn22 13.22 4.67 13.47; Zn42 9.96 3.18 13.86; Zn43 9.90 6.38 13.97; Zn44 9.94 9.24 14.00; F87 9.84 6.17 11.89; F97 11.26 4.71 13.67; F100 11.33 7.77 13.35; F120 8.76 4.71 14.10; F123 8.55 7.83 13.42; F129 13.38 3.37 15.19; F130 13.10 5.91 15.20; Nb145 13.24 4.66 16.79; Cl146 10.95 4.15 16.59; Cl147 15.57 5.09 16.53; Cl148 12.88 6.35 18.23; Cl149 10.03 7.78 15.85; Cl150 13.67 2.95 18.22", "the deeper bound state": "Zn22 13.25 4.70 13.74; Zn42 9.99 3.17 13.92; Zn43 9.91 6.37 13.95; Zn44 9.94 9.24 13.99; F87 9.87 6.18 11.88; F97 11.28 4.74 13.68; F100 11.35 7.78 13.37; F120 8.75 4.73 14.00; F123 8.56 7.83 13.36; F129 13.15 3.05 15.22; F130 14.62 3.81 17.23; Nb145 12.78 3.71 17.10; Cl146 12.71 1.62 17.95; Cl147 13.05 5.91 15.81; Cl148 10.48 3.58 16.36; Cl149 9.94 7.77 15.83; Cl150 12.25 4.94 18.91"}, "notes_on_the_results": {"doubts": ["At the saddle none of the step's own bonds is clearly forming or breaking: each is either well beyond a bond's length or little changed by the unstable mode, in which Cl147 moves most. So it's either a very loose saddle or that of another motion on the way, such as a group's turning. Values that rest on it are this path's, and a better path may lie lower.", "DFT also converged a saddle 0.37 eV lower, on a proposed path that the kept run didn't follow. That may belong to only a part of the step or lead to a poorer product, or the barrier may be that much lower.", "This path leaves the surface 0.53 eV above its lowest form, so its reaction energy, and any rise to its products, overstate what the exchange has to cost."]}, "run_times": ["search for a molecule's low forms with the learned potential OrbMol-v2, 2 runs (6 atoms): 14 to 24 s each on 8 vCPUs (AMD EPYC, Intel Xeon).", "search for the step's paths with the learned potential PET-MAD and D3(BJ), 2 runs (150 atoms): 6,273 to 7,810 s each on 16 vCPUs (AMD EPYC).", "r²SCAN+rVV10 relaxation, with the learned potential PET-MAD choosing the steps, 17 runs (144 to 150 atoms): 40 to 175 s each on 16 vCPUs (AMD EPYC, AMD EPYC 9755, Intel Xeon, Intel Xeon Platinum 8488C).", "r²SCAN+rVV10 single point, with a search for lower electronic states, 23 runs (144 to 150 atoms): 68 to 427 s each on 16 vCPUs (AMD EPYC, AMD EPYC 9755, Intel Xeon, Intel Xeon 6975P-C, Intel Xeon Platinum 8259CL, Intel Xeon Platinum 8488C).", "r²SCAN+rVV10 relaxation of a molecule in the DFT code, with the learned potential PET-MAD choosing the steps, 4 runs (6 atoms): 22 to 47 s each on 8 vCPUs (AMD EPYC, AMD EPYC 9755, Intel Xeon).", "r²SCAN+rVV10 single point of a molecule in the DFT code, with a search for lower electronic states, 7 runs (6 atoms): 32 to 87 s each on 8 vCPUs (AMD EPYC, Intel Xeon).", "r²SCAN+rVV10 search for saddles and their ends in the DFT code, with the learned potential PET-MAD choosing the steps, 2 runs (150 atoms): 1,886 to 4,015 s each on 16 vCPUs (AMD EPYC 9755, Intel Xeon).", "rev-vdW-DF2 single point of a molecule in the DFT code, with a search for lower electronic states, 5 runs (6 atoms): 18 to 49 s each on 8 vCPUs (AMD EPYC, Intel Xeon).", "RPBE single point of a molecule in the DFT code, with a search for lower electronic states, 5 runs (6 atoms): 12 to 26 s each on 8 vCPUs (AMD EPYC, Intel Xeon).", "HSE06-D3(BJ) single point of a molecule in the DFT code, with a search for lower electronic states, 3 runs (6 atoms): 21 to 29 s each on 8 vCPUs (AMD EPYC).", "ωB97M-V single point of a molecule in the DFT code, with a search for lower electronic states, 3 runs (6 atoms): 48 to 125 s each on 8 vCPUs (AMD EPYC, Intel Xeon).", "rev-vdW-DF2 single point, with a search for lower electronic states, 4 runs (144 to 150 atoms): 45 to 128 s each on 16 vCPUs (AMD EPYC, AMD EPYC 9755).", "RPBE single point, with a search for lower electronic states, 4 runs (144 to 150 atoms): 37 to 80 s each on 16 vCPUs (AMD EPYC, Intel Xeon 6975P-C).", "HSE06-D3(BJ) single point, with a search for lower electronic states, 2 runs (144 to 150 atoms): 18 s each on one H100.", "ωB97M-V single point, with a search for lower electronic states, 2 runs (144 atoms): 36 to 44 s each on one H200.", "rev-vdW-DF2 single points on 4 structures in the DFT code, with a search for lower electronic states, 2 runs (150 atoms): 350 to 467 s each on 16 vCPUs (AMD EPYC, Intel Xeon 6975P-C).", "RPBE single points on 4 structures in the DFT code, with a search for lower electronic states, 2 runs (150 atoms): 354 to 385 s each on 16 vCPUs (AMD EPYC, Intel Xeon 6975P-C).", "HSE06-D3(BJ) single points on 4 structures in the DFT code, with a search for lower electronic states, 2 runs (150 atoms): 71 to 100 s each on one H100.", "ωB97M-V single points on 4 structures in the DFT code, with a search for lower electronic states, 2 runs (150 atoms): 144 to 155 s each on one H100.", "r²SCAN+rVV10 force constants by finite differences in the DFT code, 9 runs (144 to 150 atoms): 511 to 1,889 s each on 16 vCPUs (AMD EPYC, Intel Xeon 6975P-C).", "r²SCAN+rVV10 force constants by finite differences in the DFT code, 3 runs (6 atoms): 126 to 239 s each on 8 vCPUs (AMD EPYC, Intel Xeon).", "search for bound states with the learned potential PET-MAD and D3(BJ) (150 atoms): 324 s on 16 vCPUs (Intel Xeon).", "ωB97M-V single point, with a search for lower electronic states, 2 runs (144 to 150 atoms): 46 s each on one H100.", "HSE06-D3(BJ) single point, with a search for lower electronic states, 2 runs (144 atoms): 18 s each on one H200.", "search for low forms with the learned potential PET-MAD and D3(BJ) (144 atoms): 1,253 s on 16 vCPUs (Intel Xeon).", "r²SCAN+rVV10 relaxation of a molecule in the DFT code, with the learned potential OrbMol-v2 choosing the steps, 3 runs (6 atoms): 25 to 32 s each on 16 vCPUs (AMD EPYC).", "HSE06-D3(BJ) single point of a molecule in the DFT code, with a search for lower electronic states, 2 runs (6 atoms): 12 to 18 s each on one H200.", "ωB97M-V single point of a molecule in the DFT code, with a search for lower electronic states, 2 runs (6 atoms): 17 to 22 s each on one H200."]}